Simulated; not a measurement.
{"formula": "BiSbSe3", "space_group": "Pnma", "property": "point defect", "of": {"defect": "Se on Bi's site"}, "method": {"name": "HSE06 supercell at one k-point, with the atoms held where r²SCAN+rVV10 left them after a search in PBEsol, and corrected for its size", "program": "VASP 6.6.1, with our DFT code for the band gap and the permittivities, and pydefect 0.10.1 for the correction", "known_error": "This sort of defect wasn't checked systematically, but donors' levels deeper than 0.1 eV were 0.3 eV from measured ones on average, and anion vacancies' 0.5 eV."}, "notes": ["Charges from +1 to −1 were calculated, in a supercell of 60 atoms whose images lie 11.6 Å apart. There, at one mean-value k-point, away from Γ, VASP relaxed twelve defect structures with PBEsol, and then, with r²SCAN+rVV10, the best at each charge that the defect held. A relaxation stops, often at its first step in the second functional, once it is predicted to gain under 4 meV more in the first or 8 meV in the second, and that gain is counted. One that runs out of steps may have up to 50 meV left. The size correction (after Kumagai and Oba) uses a static permittivity of 16 to 128 by axis.", "Only the nearest neighbours are listed, so longer bonds may be left out.", "The remaining notes are on the crystal's structure and ground state.", "The ground state's band edges weren't searched for again with spin–orbit coupling, so its gap with that may be too wide. The ground state's two gaps alone don't show whether spin–orbit coupling has inverted the bands.", "Without spin–orbit coupling, the gap in r²SCAN+rVV10 of a compound of Pb, Bi or Po can be far wider than the real one, as it is in PbTe and Bi₂Te₃.", "With spin–orbit coupling a gap in r²SCAN+rVV10 is usually too narrow, unless the bands are inverted, so it needn't be nearer the real one than the gap without."], "values": {"host_band_gap_eV": 1.34, "stable_charges": [1, -1], "transition_levels": [{"charges": "+1/-1", "above_valence_band_eV": 0.64, "below_conduction_band_eV": 0.7}]}, "structure": {"cell": {"a": 11.902, "b": 4.065, "c": 11.578}, "sites": [["Bi", "4c", 0.0098, 0.25, 0.1671], ["Sb", "4c", 0.3517, 0.25, 0.9546], ["Se", "4c", 0.0543, 0.25, 0.6293], ["Se", "4c", 0.2105, 0.25, 0.3049], ["Se", "4c", 0.3728, 0.25, 0.5556]], "relaxed_in": "r²SCAN+rVV10", "starting_structure": "a calculated one from the Materials Project"}, "ground_state": {"method": "r²SCAN+rVV10", "program": "our DFT code", "energy_above_hull_meV_per_atom": 5, "magnetic_order": "none"}, "notes_on_the_results": {"notes": ["VASP then ran HSE06 on three of the defect's structures and on the perfect cell, with the atoms held. Those are the states that were stable in r²SCAN or might become so, and the hybrid hasn't tested any other charge. The valence-band top is the perfect cell's highest level, moved by r²SCAN's step from its k-point to the true top, and the gap of 1.3 eV is HSE06's by our DFT code. These values leave out spin–orbit coupling, which narrows the ground state's gap by 0.29 eV.", "As the Fermi level rises through the gap, the defect's charge goes from +1 to −1. (+1/−1) lies 0.64 eV above the valence-band top and 0.70 eV below the conduction-band bottom. It takes more than one electron at once (negative U), and there the charge 0 lies 0.30 eV higher.", "Counting from the valence-band top, the study from r²SCAN+rVV10's energies, in the same gap, has (+1/−1) at 0.54 eV.", "At a charge of +1, it has 5 Se at 2.41 to 3.39 Å, where Bi had 6 Se at 2.78 to 3.20 Å (of which 1 Se is now 3.25 Å away), and lies 0.5 Å off the site. At a charge of −1, it has 3 Se at 2.42 to 3.17 Å, where Bi had 6 Se at 2.78 to 3.20 Å (of which 3 Se are now 3.74 to 4.02 Å away), and lies 1.2 Å off the site."]}, "run_times": {"this_property": ["Our DFT code, r²SCAN single point (20 atoms, 20 k-points): 20 s on 4 vCPUs (Intel Xeon 6975P-C).", "Our DFT code, r²SCAN single point (20 atoms, 84 k-points): 15 s on 16 vCPUs (AMD EPYC).", "Our DFT code, r²SCAN single point with band energies, 3 runs (20 atoms, 20 k-points): from 13 s (bands at 22 k-points) to 21 s (bands at 54 k-points) on 16 vCPUs (AMD EPYC), summing to 50 s.", "Our DFT code, r²SCAN single point with band energies, 3 runs (20 atoms): from 18 s (20 k-points, bands at 10 k-points) to 28 s (32 k-points, bands at 4 k-points) on 4 vCPUs, summing to 72 s.", "Our DFT code, HSE06 single point with band energies (20 atoms, 32 k-points, bands at 3 k-points): 4.4 min on 32 vCPUs (AMD EPYC).", "Our DFT code, r²SCAN DFPT Γ-point phonons, permittivity and Born charges with their ground state (20 atoms, 40 k-points, further k-points of its own for the field's response): 49 min on 4 vCPUs (AMD EPYC 7R43).", "pydefect, finite-size charge corrections, 13 runs: 2 to 4 s each on 4 vCPUs, summing to 37 s.", "Its runs, timed or not, include those on the perfect crystal, and the semilocal search for the defect's structures."]}}